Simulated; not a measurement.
{"formula": "Si3N4", "space_group": "Fd-3m", "property": "sound speeds, the Debye temperature, and rough estimates of the thermal conductivity", "method": {"name": "Christoffel's equation for sound, starting from the crystal as relaxed in vdW-DF3-opt2", "program": "VASP 6.6.1", "run_in": "vdW-DF3-opt2", "by_quantity": ["Debye temperature, longitudinal speed of sound, transverse speed of sound: vdW-DF3-opt2, from the elastic constants"], "in_general": "The elastic constants, from strained cells in the ground state's own method, give the speeds and the Debye temperature. Cahill's model gives the conductivity of a glass, and Slack's formula a rough one for the crystal, with no scattering calculated and the anharmonicity guessed from Poisson's ratio. In our test on 51 measured crystals, with r²SCAN's elastic constants, Slack's was typically off by a factor of 2.6, either way. The ground state's own program gives the stresses. Our own scripts fit the elastic constants to them, and apply the published formulas."}, "values": {"longitudinal_sound_speed_of_a_polycrystal_in_km/s": 12.66, "shear_sound_speed_of_a_polycrystal_in_km/s": 7.98, "Debye_mean_of_the_sound_speeds_in_km/s": 8.69, "highest_sound_speed_in_any_direction_in_km/s": 13.66, "lowest_sound_speed_in_any_direction_in_km/s": 6.52, "acoustic_impedance_of_a_polycrystal_in_MRayl": 50.3, "Debye_temperature_from_the_elastic_constants_in_K": 1275, "least_lattice_thermal_conductivity_at_300_K_by_Cahill's_model_in_W/(m_K)": 1.83, "lattice_thermal_conductivity_at_300_K_by_Slack's_formula_in_W/(m_K)": 116.4}, "structure": {"origin_choice": 2, "cell": {"a": 7.767}, "sites": [["Si", "8a", 0.125, 0.125, 0.125], ["Si", "16d", 0.5, 0.5, 0.5], ["N", "32e", 0.2575, 0.2575, 0.2575]], "relaxed_in": "vdW-DF3-opt2", "starting_structure": "a calculated one from the Open Quantum Materials Database"}, "notes_on_the_results": {"notes": ["Sound, from the elastic constants by VASP's vdW-DF3-opt2: in a polycrystal 12.66 km/s lengthwise and 7.98 in shear, from a bulk modulus of 299 GPa, a shear modulus of 253 GPa and a density of 3.98 g/cm³. Its acoustic impedance is 50.3 MRayl.", "The three waves' speeds in km/s are 11.49, 9.14 and 9.14 along a. Over all directions they range from 6.52 to 13.66.", "Debye temperature: 1275 K, from a mean speed of 8.69 km/s, which is over the single crystal's directions and weights the slowest waves most.", "Cahill's model gives 1.83 W/(m K) at 300 K for the conductivity that its lattice would have as a glass, which is roughly the least that it could have.", "Slack's formula gives 120 W/(m K) at 300 K, for 14 atoms in the primitive cell and a Grüneisen parameter of 1.18, which is only guessed from Poisson's ratio, 0.17. No scattering of phonons was calculated."]}, "run_times": {"this_calculation": ["The learned potential PET-OMat, finite-difference Hessian to precondition DFT's relaxation, 2 runs (14 atoms): 7 s each on 4 vCPUs (AMD EPYC).", "VASP, vdW-DF3-opt2 relaxation in a fixed cell for the elastic constants, 2 runs (14 atoms, 6×6×6 k-mesh, 3 steps): 77 s to 2.4 min each on 16 vCPUs.", "Together these used 60 vCPU-minutes."]}}